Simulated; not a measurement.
{"formula": "Cu2MnGeTe4", "space_group": "I-42m", "property": "relaxed structure and formation energy", "method": {"name": "r²SCAN+rVV10", "program": "our DFT code", "known_error": "On compounds with a large volume per atom in our tests, it missed measured formation enthalpies by 0.06 eV per atom and volumes by 1.7% on average. Its competing phases and elements may have used one too. Put on one zero, their energies agreed within 0.13 meV per atom in nine of ten, but about one magnetic run in fifty ended in another state."}, "notes": ["A learned potential took the relaxation's first steps, and DFT finished it. No distortion of lower symmetry was looked for, except any that an order of spins or orbitals brings, so the crystal may be unstable against one.", "The values with spin–orbit coupling rest on a further run, with no atom moved and the spins started along c. All the others leave it out.", "The hull is built from a list of measured and predicted phases of these elements, in the same method. Most of those were relaxed by a learned potential and then loosely by DFT, which in a few left the potential's cell as it was.", "In our tests the cohesive energies of 22 transition metals missed by 0.4 eV per atom on average, and a compound carries its elements' errors in proportion.", "Our list of phases has no other structure of this formula, so none was compared.", "The relaxed crystal is itself among the listed phases, one from the Materials Project.", "Its gap is called direct or indirect in the zone of the magnetic cell, which is twice as large as the crystal's primitive cell and folds its bands.", "Its band edges weren't searched for again with spin–orbit coupling, so its gap with that may be too wide. Its two gaps alone don't show whether spin–orbit coupling has inverted the bands.", "r²SCAN+rVV10 can choose the wrong magnetic order, or give one to a crystal that really has none."], "caution": "Some of these results are doubtful; see the notes after them.", "structure": {"cell": {"a": 6.079, "c": 11.873}, "sites": [["Cu", "4d", 0, 0.5, 0.25], ["Mn", "2a", 0, 0, 0], ["Ge", "2b", 0, 0, 0.5], ["Te", "8i", 0.2433, 0.2433, 0.3658]], "relaxed_in": "r²SCAN+rVV10", "before_relaxation": {"source": "a calculated one from the Materials Project", "space_group": "I-42m", "cell": {"a": 6.113, "c": 12.021}, "sites": [["Cu", "4d", 0, 0.5, 0.25], ["Mn", "2a", 0, 0, 0], ["Ge", "2b", 0, 0, 0.5], ["Te", "8i", 0.2484, 0.2484, 0.367]]}}, "values": {"formation_energy_eV_per_atom": -0.2, "energy_above_hull_meV_per_atom": 26, "cohesive_energy_eV_per_atom": 3.42, "band_gap_eV": 0.29, "gap_is_direct": true, "least_direct_gap_eV": 0.29, "density_g_per_cm3": 5.79, "volume_Å3_per_atom": 27.42, "magnetic_order": "antiferromagnetic", "kind_of_order_is_decided_in_this_method": true, "net_moment_μB_per_formula_unit": 0.0, "formation_energy_with_spin_orbit_eV_per_atom": -0.193, "band_gap_with_spin_orbit_eV": 0.17, "dimensions_of_bonding": 3, "is_polar": false, "nearest_neighbours_Å": {"Cu–Te": 2.55, "Ge–Te": 2.63, "Mn–Te": 2.72}, "neighbours": {"Cu": "4 Te at 2.55 Å [CuTe₄ tetrahedron, angles 107 to 115°]", "Mn": "4 Te at 2.72 Å [MnTe₄ tetrahedron]", "Ge": "4 Te at 2.63 Å [GeTe₄ tetrahedron, angles 105 to 112°]", "Te": "2 Cu at 2.55 Å, 1 Ge at 2.63 Å and 1 Mn at 2.72 Å"}, "lowest_mixture_of_other_formulas": [{"formula": "Cu3GeTe4", "space_group": "I-42m", "share_of_atoms": 0.667, "formation_energy_eV_per_atom": -0.117, "structure_is_by_analogy": true}, {"formula": "MnTe", "space_group": "P4/nmm", "share_of_atoms": 0.25, "formation_energy_eV_per_atom": -0.568, "structure_is_from": "our own calculations"}, {"formula": "GeTe", "space_group": "R-3m", "share_of_atoms": 0.083, "formation_energy_eV_per_atom": -0.069, "structure_is_from": "Alexandria"}], "energy_above_that_mixture_meV_per_atom": 26}, "repeats": [{"of": "relaxation and ground state", "report": ["VASP relaxed Cu₂MnGeTe₄ again in r²SCAN+rVV10, from our DFT code's structure but with its own starting spins, with VASP's own PAW files and energies of the elements. Our DFT code's values are in brackets.", "It has space group I-42m, with a = 6.080 Å (6.079 Å), c = 11.890 Å (11.873 Å), and no atom shifted by more than 0.005 Å within the cell.", "Formation energy: −0.201 eV per atom (−0.200).", "Volume: 27.48 Å³ per atom (27.42).", "Gap: 0.27 eV (0.29).", "Net moment: 0.00 μB per formula unit (0.00).", "Largest site moment: 4.32 μB (4.32).", "Magnetism: antiferromagnetic, with no net moment. Spins are opposed in half of the Mn–Mn pairs at 6.08 Å and in half at 7.34 Å. The spins form alternating (101) layers, 5.4 Å apart. The moments within atomic spheres, whose radii are about 0.4 of each atom's shortest bond and so grow with it, are Mn ±4.32 μB. With these spins parallel, the net moment is 4.95 μB per formula unit, which counts the spin outside the spheres too.", "This is the lowest state found from four collinear starts. On the structure relaxed from parallel spins, rougher runs with fewer k-points give the states these energies in meV per Mn, by the share of Mn–Mn pairs that are opposed: this order (half at 6.08 Å and half at 7.34 Å), −13.7; none at 6.08 Å and all at 7.34 Å, −8.1; all at 6.08 Å and half at 7.34 Å, −7.3; parallel, 0. With the full k-points, and relaxed only where that promised a gain, this state lies 14.2 meV per Mn below parallel spins. Relaxing this order promised next to no gain, so its structure is the one to which the parallel start relaxed."], "run_times": {"this_calculation": ["The learned potential PET-OMat, finite-difference Hessian to precondition DFT's relaxation (8 atoms): 13 s on 4 vCPUs (AMD EPYC)."]}}], "notes_on_the_results": {"notes": ["The formation energy is relative to fcc Cu, antiferromagnetic δ-Mn (lower in r²SCAN+rVV10 than its usual form), diamond Ge and trigonal Te.", "The MnTe in the mixture lies 12 meV per atom below its usual form, which is in space group P6_3/mmc (COD 1537607).", "Calculated moments can open a gap as narrow as this crystal's in one that is really a metal, as r²SCAN's do in TaSe₂, though a real gap may also be wider."]}, "run_times": {"relaxation_and_ground_state": ["Our DFT code, r²SCAN+rVV10 single point, 3 runs (8 atoms, spin-polarised): from 18 s (75 k-points) to 26 s (256 k-points, light settings) on 4 vCPUs (AMD EPYC), summing to 68 s.", "Our DFT code, r²SCAN+rVV10 single point, 7 runs (spin-polarised): from 17 s (8 atoms, 432 k-points) to 62 s (16 atoms, 256 k-points) on 16 vCPUs (AMD EPYC), summing to 3.9 min.", "Our DFT code, r²SCAN+rVV10 relaxation (8 atoms, 200 k-points, spin-polarised, 5 steps): 18 s on 16 vCPUs (AMD EPYC).", "Our DFT code, r²SCAN+rVV10 single point with band energies, 3 runs (16 atoms, spin-polarised): from 18 s (30 k-points, bands at 10 k-points) to 2.4 min (256 k-points, bands at 102 k-points) on 16 vCPUs, summing to 3.8 min.", "Our DFT code, r²SCAN+rVV10+SOC single point with band energies (16 atoms, 30 k-points, bands at 10 k-points): 3.5 min on 16 vCPUs (AMD EPYC).", "Together these used 3.1 vCPU-hours."]}}